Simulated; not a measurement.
{"formula": "As2Te3", "space_group": "P2_1/m", "property": "Bader charges", "method": {"name": "r²SCAN+rVV10, with Bader's analysis of the density", "program": "our DFT code", "known_error": "In our tests on over 100 crystals, our DFT code's and VASP's mean charges of an element differed by 0.01 e in the median, and by about 0.3 e at most, in perchlorates, where our DFT code's match a calculation with all the electrons."}, "notes": ["Sites are numbered by element in the order of the structure's list, and are given only where an element's atoms differ by 0.05 e or more.", "A Bader charge is not an oxidation state: in a salt it's usually smaller, and in an alloy it also counts how the atoms share the space.", "Our own script averages the atoms' charges, and gives any maximum of the density on a bond between two like atoms of a non-metal or metalloid to those atoms.", "The values leave out spin–orbit coupling.", "The remaining notes are on the crystal's structure and ground state.", "A real form can lie above another if it is made at high pressure or temperature. DFT can also misrank two forms, as r²SCAN puts rutile above anatase, and hcp Co above bcc.", "The ground state's band edges weren't searched for again with spin–orbit coupling, so its gap with that may be too wide. The ground state's two gaps alone don't show whether spin–orbit coupling has inverted the bands.", "With spin–orbit coupling a gap in r²SCAN+rVV10 is usually too narrow, unless the bands are inverted, so it needn't be nearer the real one than the gap without."], "caution": "The crystal's structure or ground state is in some doubt; see the notes after the results.", "values": {"mean_charges_e": {"As": 0.19, "Te": -0.13}, "charges_of_unlike_sites_e": {"As1": 0.14, "As2": 0.21, "As3": 0.21, "As4": 0.18, "As5": 0.2, "Te1": -0.2, "Te2": -0.1, "Te3": -0.08, "Te4": -0.19, "Te5": -0.1, "Te6": -0.09, "Te7": -0.11, "Te8": -0.18}, "mean_basin_volumes_Å3": {"As": 20.7, "Te": 33.9}}, "structure": {"cell": {"a": 7.008, "b": 16.234, "c": 10.328, "beta": 103.06}, "sites": [["As", "2e", 0.386, 0.25, 0.2093], ["As", "2e", 0.6016, 0.25, 0.8171], ["As", "4f", 0.1007, 0.1293, 0.821], ["As", "4f", 0.1053, 0.6209, 0.8076], ["As", "4f", 0.4005, 0.5091, 0.177], ["Te", "2a", 0, 0, 0], ["Te", "2e", 0.208, 0.25, 0.6577], ["Te", "2e", 0.7707, 0.25, 0.3475], ["Te", "2e", 0.9923, 0.25, 0.9927], ["Te", "4f", 0.2181, 0.0007, 0.6581], ["Te", "4f", 0.2716, 0.1243, 0.3479], ["Te", "4f", 0.2895, 0.6249, 0.342], ["Te", "4f", 0.4941, 0.1256, 0.993]], "relaxed_in": "r²SCAN+rVV10", "starting_structure": "a calculated one from the Materials Project"}, "ground_state": {"method": "r²SCAN+rVV10", "program": "our DFT code", "energy_above_hull_meV_per_atom": 16, "magnetic_order": "none"}, "notes_on_the_results": {"notes": ["The remaining notes are on the crystal's structure and ground state.", "The crystal lies 16 meV per atom above another structure of this formula, a measured one (COD 9017478) in space group C2/m, whose strongest bonds, judged by their lengths, form chains.", "In r²SCAN+rVV10, a gap as narrow as this crystal's is often half the real one, or less."]}, "run_times": {"this_property": ["Our DFT code, r²SCAN+rVV10 single point with Bader charges (40 atoms, 40 k-points): 66 s on 16 vCPUs (AMD EPYC)."]}}